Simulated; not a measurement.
{"formula": "La2FeIr3P4", "space_group": "P-4m2", "property": "altermagnetism and spin splitting", "method": {"name": "r²SCAN", "program": "dft", "known_error": "Its classing of a given order agreed with a second analysis for all 137 antiferromagnets in our tests, so it is as sure as the calculated order and structure."}, "notes": ["In the calculated order, spins are opposed in all of the Fe–Fe pairs at 4.24 Å and in none at 5.99 Å. The real crystal's pattern can be another.", "The values leave out spin–orbit coupling.", "The remaining notes are on the crystal's structure and ground state.", "r²SCAN puts the magnetic metals Cr, Fe and Co too low in energy beside many of their compounds, so one that has been made can seem unstable, most of all where that element is among its competing phases.", "r²SCAN can give a metal moments that are too large, or that the real one lacks, and can choose the wrong order."], "structure": {"cell": {"a": 4.235, "c": 9.499}, "sites": [["La", "2g", 0, 0.5, 0.2582], ["Fe", "1a", 0, 0, 0], ["Ir", "1b", 0.5, 0.5, 0], ["Ir", "2g", 0, 0.5, 0.6103], ["P", "1c", 0.5, 0.5, 0.5], ["P", "1d", 0, 0, 0.5], ["P", "2g", 0, 0.5, 0.8715]], "relaxed_in": "r²SCAN", "starting_structure": "a calculated one from the Alexandria database"}, "values": {"is_altermagnet": false, "largest_spin_moment_within_a_sphere_μB": 2.68}, "ground_state": {"method": "r²SCAN", "program": "dft", "energy_above_hull_meV_per_atom": 31, "magnetic_order": "antiferromagnetic"}, "notes_on_the_results": {"notes": ["It isn't an altermagnet, since a translation takes one spin's atoms to the other's, which makes the two spins' bands the same at every k-point. None of the orders that were searched is one."]}}